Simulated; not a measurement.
{"formula": "Fe2Zn3", "space_group": "I4/mmm", "property": "electric field gradients and quadrupole couplings", "method": {"name": "r²SCAN", "program": "dft", "known_error": "In our tests on 74 crystals, none a known magnet or with a U, 83 quadrupole couplings lay typically 10% from the measured ones, but small ones can be far off, and in four salts with nearly degenerate d orbitals Fe's Mössbauer splittings were mostly 1.6 to 3 times too large."}, "notes": ["The gradients are for atoms at rest. Vzz is the tensor's principal value of largest size. A coupling is the size of eQVzz/h, for the isotope's tabulated quadrupole moment Q (Stone, IAEA, INDC(NDS)-0833, 2021). A site's number counts its element's sites in the structure's order.", "The gradients are those of the magnetic state, whose order, uneven filling of the orbitals or slight distortion can give a site a gradient or an asymmetry that the structure's symmetry forbids. Where it makes a site's atoms differ, the largest is given. An NQR line leaves out the hyperfine field of that order, which would split it.", "The remaining notes are on the crystal's structure and ground state.", "r²SCAN puts the magnetic metals Cr, Fe and Co too low in energy beside many of their compounds, so one that has been made can seem unstable, most of all where that element is among its competing phases.", "r²SCAN can give a metal moments that are too large, or that the real one lacks, and can choose the wrong order."], "caution": "Some of these results are doubtful; see the notes after them.", "values": {"sites": {"Fe": {"Vzz_1e21_V_per_m2": 4.19, "asymmetry": 0.0}, "Zn1": {"Vzz_1e21_V_per_m2": -4.52, "asymmetry": 0.0, "Vzz_axis": "along c", "isotope": "67Zn", "quadrupole_coupling_size_MHz": 13.3, "highest_NQR_line_MHz": 4.0}, "Zn2": {"Vzz_1e21_V_per_m2": -1.38, "asymmetry": 0.0, "Vzz_axis": "along c", "isotope": "67Zn", "quadrupole_coupling_size_MHz": 4.07, "highest_NQR_line_MHz": 1.22}}}, "structure": {"cell": {"a": 2.567, "c": 19.494}, "sites": [["Fe", "4e", 0, 0, 0.4008], ["Zn", "2a", 0, 0, 0], ["Zn", "4e", 0, 0, 0.197]], "relaxed_in": "r²SCAN", "starting_structure": "a calculated one from the Alexandria database"}, "ground_state": {"method": "r²SCAN", "program": "dft", "energy_above_hull_meV_per_atom": 16, "magnetic_order": "ferromagnetic"}, "notes_on_the_results": {"notes": ["At Fe, a coarser mesh of k-points may change the gradient by up to a quarter, or by 0.04 × 10²¹ V/m² where it is small.", "The remaining notes are on the crystal's structure and ground state.", "Learned potentials relaxed some other structures of this formula and put them higher, and DFT didn't calculate them, so one may still be lower."]}, "run_times": {"this_property": ["r²SCAN single point with electric field gradients (5 atoms, 6,125 k-points, spin-polarised): 53 s on 16 vCPUs (AMD EPYC).", "r²SCAN single point with electric field gradients (5 atoms, 3,125 k-points, spin-polarised): 57 s on 4 vCPUs (AMD EPYC).", "Together these used 18 vCPU-minutes."]}}